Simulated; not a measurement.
{"formula": "Na3ZrF7", "space_group": "Cm", "property": "refractive index and optical absorption", "method": {"name": "r²SCAN by independent particles, moved to HSE06's gap, without excitons, local fields, phonons or spin–orbit coupling", "program": "our DFT code", "known_error": "In our tests on 54 crystals with direct gaps over 1.2 eV, it missed the refractive index measured below the gap by 3% on average, while Abbe numbers were about a quarter too high, and absorption near the edge was often only half the measured."}, "notes": ["The onsets rest on HSE06's gap, which is too narrow in such halides, and leave out excitons, which lower a real edge and so take back part of that error. In our tests on five, that gap lay from 1.5 eV under the measured edge of absorption to 0.3 above it.", "Coordinates of k are in the reciprocal axes of the conventional cell.", "The remaining notes are on the crystal's structure and ground state.", "The gap of a halide in r²SCAN is typically 25 to 35% too narrow, by our tests."], "structure": {"cell": {"a": 7.588, "b": 7.715, "c": 6.219, "beta": 124.17}, "sites": [["Na", "2a", 0, 0, 0], ["Na", "4b", 0.023, 0.2696, 0.5594], ["Zr", "2a", 0.4685, 0, 0.0207], ["F", "2a", 0.1378, 0, 0.7585], ["F", "2a", 0.3602, 0, 0.2634], ["F", "2a", 0.6623, 0, 0.8849], ["F", "4b", 0.1718, 0.324, 0.2991], ["F", "4b", 0.3905, 0.2318, 0.8189]], "relaxed_in": "r²SCAN", "starting_structure": "a calculated one from the Materials Project"}, "values": {"refractive_index_at_long_wavelengths": 1.41, "electronic_permittivity": 1.99, "refractive_index_at_589_nm": 1.42, "birefringence_at_long_wavelengths": 0.008, "birefringence_at_589_nm": 0.008, "abbe_number": 84, "onset_of_direct_absorption_at_1_per_μm_eV": 8.78, "onset_above_band_gap_eV": 0.19, "onset_of_direct_absorption_at_10_per_μm_eV": 9.27, "direct_absorption_at_589_nm_per_μm": 0, "efficiency_of_an_ideal_solar_cell_0.5_μm_thick_by_direct_absorption_percent": 0.0}, "ground_state": {"method": "r²SCAN", "program": "our DFT code", "energy_above_hull_meV_per_atom": 15, "magnetic_order": "none"}, "repeats": [{"of": "an absorption spectrum", "report": ["Optical spectrum by independent particles, in VASP with r²SCAN, on the structure that r²SCAN relaxed in our DFT code, without excitons, local fields, phonons or spin–orbit coupling. It takes from our DFT code what the highest bands add to ε₁. VASP's own direct gap at our DFT code's k-point is 7.09 eV, against 7.10 in our DFT code. VASP's spectrum is moved to the first run's gaps in HSE06, which weren't repeated here.", "It gives: Kane energy of the transition across the least direct gap, 0.02 eV; photon energy at which absorption reaches 1 per μm, 8.78 eV; height of the onset of absorption above the band gap, 0.19 eV; absorption coefficient at 589 nm, 0.00 per μm; spread of the onset of absorption between polarisations, 0.15 eV; refractive index at 589 nm, 1.42; birefringence at 589 nm, 0.008; electronic permittivity by independent particles, 2.00; Abbe number, 86.4; long-wave birefringence by independent particles, 0.008; limiting solar efficiency of a film 500 nm thick, 0.0%."]}], "notes_on_the_results": {"notes": ["Every transition is moved up by 1.57 eV, which makes the least direct gap 8.67 eV, as in HSE06. The band gap in HSE06 is 8.59 eV, and without phonons nothing is absorbed between the two.", "The transition across r²SCAN's least direct gap, at the zone-boundary point k = (0, 0, 0.5), is weak: its Kane energy 2|p|²/m is 0.02 eV, as a mean over polarisations. The first transition at that point whose mean Kane energy is 1 eV or more lies 1.88 eV higher.", "Some polarisation reaches 1 per μm at 8.75 eV, and at 8.91 eV all of them do, a spread of 0.16 eV. The first polarisation lies at 51° from c and the last along a, 74° apart.", "Up to 16 eV, the mean ε₂, smoothed by 0.1 eV, has peaks of 2.1 at 10.5 eV and 3.0 at 12.9 eV."]}, "run_times": {"this_property": ["Our DFT code, HSE06 single point with band energies (11 atoms, 36 k-points, bands at 7 k-points): 14 s on 16 vCPUs (Intel Xeon).", "Our DFT code, r²SCAN single point with independent-particle optics (11 atoms, 5×5×5 k-mesh, 87 bands, k·p interpolation between the k-points): 26 s on 4 vCPUs (AMD EPYC).", "Our DFT code, r²SCAN single point with independent-particle optics (11 atoms, 5×5×5 k-mesh, 1 k-point for the optics, 30 empty bands): 13 s on 4 vCPUs (AMD EPYC).", "Together these used 6.3 vCPU-minutes."]}}